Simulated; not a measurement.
{"formula": "FeGe2", "space_group": "I4/mcm", "property": "relaxed structure and ground state", "method": {"name": "PBE", "program": "dft", "in_general": "The crystal is relaxed with density functional theory in a plane-wave PAW code, using PBE, a GGA functional, with spin. DFT starts from a learned potential's guess (PET-MAD or PET-OMat) where that lies near the starting structure, and from the starting structure too where the guess goes far. A few collinear magnetic orders are tried wherever a moment survives, and the relaxation keeps the starting symmetry unless such an order lowers it. All this is at 0 K, for perfectly ordered crystals, without zero-point energy, spin–orbit coupling, a Hubbard U or long-range dispersion forces."}, "values": {"volume_Å3_per_atom": 14.41, "density_g_per_cm3": 7.73, "formation_energy_eV_per_atom": -0.068, "band_gap_eV": 0.0, "magnetic_order": "antiferromagnetic", "net_spin_moment_μB_per_formula_unit": 0.0, "largest_atomic_spin_moment_μB": 1.49}, "structure": {"cell": {"a": 5.915, "c": 4.941}, "sites": [["Fe", "4a", 0, 0, 0.25], ["Ge", "8h", 0.156, 0.656, 0]], "relaxed_in": "PBE", "starting_structure": "a calculated one from the Materials Project", "before_relaxation": {"space_group": "I4/mcm", "cell": {"a": 5.919, "c": 4.903}, "sites": [["Fe", "4a", 0, 0, 0.25], ["Ge", "8h", 0.1549, 0.6549, 0]]}}, "notes_on_the_results": {"notes": ["Relaxed FeGe₂: space group I4/mcm, 6 atoms in the primitive cell, 14.41 Å³ per atom, 7.73 g/cm³", "Neighbours: Fe has 2 Fe at 2.47 Å and 8 Ge at 2.55 Å. Ge has 4 Fe at 2.55 Å and 3 Ge (1 at 2.61 and 2 at 2.93 Å).", "Formation energy: −0.068 eV per atom, from ferromagnetic bcc Fe (space group Im-3m) and Ge (space group Fd-3m).", "Magnetism: antiferromagnetic, with no net moment. Spins are parallel out to 2.47 Å, and opposed in 3/4 of the Fe–Fe pairs at 4.18 Å and in 3/4 at 4.86 Å. The moments within atomic spheres, whose radii are about 0.4 of each atom's shortest bond and so grow with it, are Fe ±1.49; Ge ±0.04 and 0.00 μB.", "This is the lowest state found from 17 collinear starts. On the structure relaxed from parallel spins, rougher runs with fewer k-points give the states these energies in meV per Fe, by the share of Fe–Fe pairs that are opposed: this order (none at 2.47 Å, 3/4 at 4.18 Å and half at 5.91 Å), −25; none at 2.47 Å, all at 4.18 Å and none at 5.91 Å, −21; none at 2.47 Å, half at 4.18 Å and all at 5.91 Å, −21; none at 2.47 Å, half at 4.18 Å and half at 5.91 Å, −16.5; parallel, 0; all at 2.47 Å, all at 4.18 Å and none at 5.91 Å (1.1 μB on Fe), +153. With each relaxed and with the full k-points, this state lies 25 meV per Fe below parallel spins. The list leaves out further states, from +45 up.", "Band gap (PBE): none, as the valence and conduction bands overlap, by at least 0.61 eV. The density of states at the Fermi level, averaged over about 0.1 eV, is 0.30 per eV per atom."]}, "run_times": {"this_calculation": ["PBE single point, 18 runs: from 4 s (6 atoms, 5×5×5 k-mesh, spin-polarised) to 28 s (24 atoms, 108 k-points, spin-polarised, light settings) on 4 vCPUs, summing to 3.0 min.", "PBE single point, 7 runs (spin-polarised): from 5 s (12 atoms, 180 k-points, light settings) to 50 s (24 atoms, 384 k-points) on 16 vCPUs, summing to 1.7 min.", "PBE relaxation, 2 runs (6 atoms, 8×8×8 k-mesh): 9 s (spin-polarised, 6 steps) and 11 s (5 steps) on 4 vCPUs (AMD EPYC).", "PBE relaxation, 3 runs (spin-polarised): from 10 s (12 atoms, 256 k-points, 7 steps) to 39 s (24 atoms, 384 k-points, 5 steps) on 16 vCPUs, summing to 73 s.", "PBE single point (6 atoms, 360 k-points, spin-polarised, light settings): 9 s on 4 vCPUs (AMD EPYC).", "PBE single point with band energies, 3 runs (24 atoms, 384 k-points, spin-polarised): from 23 s (bands at 17 k-points) to 74 s (bands at 136 k-points) on 16 vCPUs, summing to 2.0 min.", "Together these used 93 vCPU-minutes."]}}